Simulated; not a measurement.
{"series": "A radical takes an atom from the surface (the surface: Ge(111), with one H on each top Ge atom; the site: 1; the bond: to H; the atom's end groups: H; the atom's bonds to the solid: 3)", "what_changes": "the etchant", "about": "These values are gathered from the members' own records, and the series may have further members that aren't given here. A pair of members is compared in the methods that have both. The methods disagree on it if two put it in opposite orders, each by more than any stated margin, and it's otherwise too close to tell if one is within that margin. Signs are counted likewise. A percentage is null where the mean size is within the margin. Agreement between methods doesn't show that they're right.", "quantities": [{"quantity": "the largest rise on the whole way from the reactants to the products, any desorption included, in eV", "methods_and_checks": [{"for": ["Br", "CF₃", "NF₂"], "about": "Plane-wave PAW DFT on slabs in VASP 6.6.1, with no zero-point terms. A learned potential proposed the structures, r²SCAN+rVV10 converged them, and any other method is a single point on those. For five abstractions of H from silanes and germane by H or Br atoms in the gas, whose measured activation energies are 0.03 to 0.22 eV, r²SCAN+rVV10 and HSE06-D3(BJ) gave no barrier, and CCSD(T) on r²SCAN+rVV10's paths was 67% too low, so all missed our mark. These checks, and any counts of repeated searches, are from calculations in our DFT code, another code. The quickest 26 of 28 steps that were searched afresh in both codes had the same sort of outcome, though in one a search found only a part of the path. Their r²SCAN+rVV10 barriers and other energies differed by a mean 0.018 eV (under 2%), and by at most 0.05 eV but for two reaction energies (0.13 and 0.28 eV), whose searches probably found different products. The other 2 weren't compared. RPBE has no dispersion term, so can put a state that dispersion binds, as it does a large adsorbed molecule, far too high. The methods' agreement is therefore also counted without it. A value “on a cluster” is a hybrid's on the slab, corrected to the named method on a cluster that is cut from it, and so isn't independent of that hybrid's."}, {"for": ["F", "I"], "about": "Plane-wave PAW DFT on slabs in VASP 6.6.1, with no zero-point terms. A learned potential proposed the structures, r²SCAN+rVV10 converged them, and any other method is a single point on those. For five abstractions of H from silanes and germane by H or Br atoms in the gas, whose measured activation energies are 0.03 to 0.22 eV, r²SCAN+rVV10 and HSE06-D3(BJ) gave no barrier, and CCSD(T) on r²SCAN+rVV10's paths was 67% too low, so all missed our mark. These checks, and any counts of repeated searches, are from calculations in our DFT code, another code. The quickest 26 of 28 steps that were searched afresh in both codes had the same sort of outcome, though in one a search found only a part of the path. Their r²SCAN+rVV10 barriers and other energies differed by a mean 0.018 eV (under 2%), and by at most 0.05 eV but for two reaction energies (0.13 and 0.28 eV), whose searches probably found different products. The other 2 weren't compared. RPBE has no dispersion term, so can put a state that dispersion binds, as it does a large adsorbed molecule, far too high. The methods' agreement is therefore also counted without it."}], "members": [{"member": "Br", "note": "No saddle was found. Its own record lists a doubt.", "r²SCAN+rVV10": 0.27, "CCSD(T) on a cluster": 0.15, "HSE06-D3(BJ)": 0.31, "rev-vdW-DF2": 0.28, "RPBE": 0.02, "ωB97M-V on a cluster": 0.15}, {"member": "CF₃", "note": "A path with no barrier was found. The rise from the adsorbed complex is unknown."}, {"member": "F", "note": "No saddle was found. Its own record lists a doubt. One of its states has no gap, and so no true spin state.", "r²SCAN+rVV10": 0.12, "HSE06-D3(BJ)": 0.0, "rev-vdW-DF2": 0.32, "RPBE": 0.13}, {"member": "I", "note": "No saddle was found. Its own record lists a doubt. In its adsorbed state the radical is partly bonded to one of the atoms that end the surface.", "r²SCAN+rVV10": 0.42, "HSE06-D3(BJ)": 0.47, "rev-vdW-DF2": 0.46, "RPBE": 0.14}, {"member": "NF₂", "note": "Its own record lists a doubt.", "r²SCAN+rVV10": 0.25, "HSE06-D3(BJ)": 0.35, "rev-vdW-DF2": 0.2, "RPBE": 0.34, "ωB97M-V on a cluster": 0.5}], "agreement": {"margin": 0.03, "all methods but CCSD(T) on a cluster and RPBE and ωB97M-V on a cluster": {"on_each_member's_sign": {"agree": 3, "disagree": 0, "too_close_to_tell": 1}, "on_each_pair's_order": {"agree": 3, "disagree": 3}}, "all methods": {"on_each_member's_sign": {"agree": 2, "disagree": 0, "too_close_to_tell": 2}, "on_each_pair's_order": {"agree": 1, "disagree": 4, "too_close_to_tell": 1}}, "HSE06-D3(BJ) against r²SCAN+rVV10": {"on_each_member's_sign": {"agree": 3, "disagree": 0, "too_close_to_tell": 1}, "on_each_pair's_order": {"agree": 5, "disagree": 0, "too_close_to_tell": 1}, "mean_difference": 0.0175, "mean_absolute_difference_as_percent_of_the_mean_size": 29.2, "mean_absolute_difference_in_changes_between_members_as_percent_of_their_mean_size": 72.8}, "rev-vdW-DF2 against r²SCAN+rVV10": {"on_each_member's_sign": {"agree": 4, "disagree": 0}, "on_each_pair's_order": {"agree": 3, "disagree": 2, "too_close_to_tell": 1}, "mean_difference": 0.05, "mean_absolute_difference_as_percent_of_the_mean_size": 28.3, "mean_absolute_difference_in_changes_between_members_as_percent_of_their_mean_size": 84.8}, "RPBE against r²SCAN+rVV10": {"on_each_member's_sign": {"agree": 3, "disagree": 0, "too_close_to_tell": 1}, "on_each_pair's_order": {"agree": 2, "disagree": 2, "too_close_to_tell": 2}, "mean_difference": -0.107, "mean_absolute_difference_as_percent_of_the_mean_size": 59.4, "mean_absolute_difference_in_changes_between_members_as_percent_of_their_mean_size": 148.9}, "ωB97M-V on a cluster against r²SCAN+rVV10": {"on_each_member's_sign": {"agree": 2, "disagree": 0}, "on_each_pair's_order": {"agree": 0, "disagree": 0, "too_close_to_tell": 1}, "mean_difference": 0.065, "mean_absolute_difference_as_percent_of_the_mean_size": 71.2, "mean_absolute_difference_in_changes_between_members_as_percent_of_their_mean_size": null}}}, {"quantity": "the reaction energy, in eV", "methods_and_checks": [{"for": ["Br", "CF₃", "NF₂"], "about": "Plane-wave PAW DFT on slabs in VASP 6.6.1, with no zero-point terms. A learned potential proposed the structures, r²SCAN+rVV10 converged them, and any other method is a single point on those. For five abstractions of H from silanes and germane by H or Br atoms in the gas, whose measured activation energies are 0.03 to 0.22 eV, r²SCAN+rVV10 and HSE06-D3(BJ) gave no barrier, and CCSD(T) on r²SCAN+rVV10's paths was 67% too low, so all missed our mark. These checks, and any counts of repeated searches, are from calculations in our DFT code, another code. The quickest 26 of 28 steps that were searched afresh in both codes had the same sort of outcome, though in one a search found only a part of the path. Their r²SCAN+rVV10 barriers and other energies differed by a mean 0.018 eV (under 2%), and by at most 0.05 eV but for two reaction energies (0.13 and 0.28 eV), whose searches probably found different products. The other 2 weren't compared. RPBE has no dispersion term, so can put a state that dispersion binds, as it does a large adsorbed molecule, far too high. The methods' agreement is therefore also counted without it. A value “on a cluster” is a hybrid's on the slab, corrected to the named method on a cluster that is cut from it, and so isn't independent of that hybrid's."}, {"for": ["F", "I"], "about": "Plane-wave PAW DFT on slabs in VASP 6.6.1, with no zero-point terms. A learned potential proposed the structures, r²SCAN+rVV10 converged them, and any other method is a single point on those. For five abstractions of H from silanes and germane by H or Br atoms in the gas, whose measured activation energies are 0.03 to 0.22 eV, r²SCAN+rVV10 and HSE06-D3(BJ) gave no barrier, and CCSD(T) on r²SCAN+rVV10's paths was 67% too low, so all missed our mark. These checks, and any counts of repeated searches, are from calculations in our DFT code, another code. The quickest 26 of 28 steps that were searched afresh in both codes had the same sort of outcome, though in one a search found only a part of the path. Their r²SCAN+rVV10 barriers and other energies differed by a mean 0.018 eV (under 2%), and by at most 0.05 eV but for two reaction energies (0.13 and 0.28 eV), whose searches probably found different products. The other 2 weren't compared. RPBE has no dispersion term, so can put a state that dispersion binds, as it does a large adsorbed molecule, far too high. The methods' agreement is therefore also counted without it."}], "members": [{"member": "Br", "note": "Its own record lists a doubt.", "r²SCAN+rVV10": -0.84, "CCSD(T) on a cluster": -0.69, "HSE06-D3(BJ)": -0.8, "rev-vdW-DF2": -0.9, "RPBE": -0.91, "ωB97M-V on a cluster": -0.69}, {"member": "CF₃", "note": "Its own record lists a doubt.", "r²SCAN+rVV10": -1.46, "HSE06-D3(BJ)": -1.53, "rev-vdW-DF2": -1.6, "RPBE": -1.58, "ωB97M-V on a cluster": -1.63}, {"member": "F", "note": "Its own record lists a doubt. One of its states has no gap, and so no true spin state.", "r²SCAN+rVV10": -2.82, "HSE06-D3(BJ)": -2.78, "rev-vdW-DF2": -3.12, "RPBE": -3.0}, {"member": "I", "note": "Its own record lists a doubt.", "r²SCAN+rVV10": -0.25, "HSE06-D3(BJ)": -0.25, "rev-vdW-DF2": -0.36, "RPBE": -0.36}, {"member": "NF₂", "note": "Its own record lists a doubt.", "r²SCAN+rVV10": -0.07, "HSE06-D3(BJ)": -0.15, "rev-vdW-DF2": -0.25, "RPBE": -0.23, "ωB97M-V on a cluster": -0.22}], "agreement": {"margin": 0.03, "all methods but CCSD(T) on a cluster and RPBE and ωB97M-V on a cluster": {"on_each_member's_sign": {"agree": 5, "disagree": 0}, "on_each_pair's_order": {"agree": 10, "disagree": 0}}, "all methods": {"on_each_member's_sign": {"agree": 5, "disagree": 0}, "on_each_pair's_order": {"agree": 10, "disagree": 0}}, "HSE06-D3(BJ) against r²SCAN+rVV10": {"on_each_member's_sign": {"agree": 5, "disagree": 0}, "on_each_pair's_order": {"agree": 10, "disagree": 0}, "mean_difference": -0.014, "mean_absolute_difference_as_percent_of_the_mean_size": 4.2, "mean_absolute_difference_in_changes_between_members_as_percent_of_their_mean_size": 5.2}, "rev-vdW-DF2 against r²SCAN+rVV10": {"on_each_member's_sign": {"agree": 5, "disagree": 0}, "on_each_pair's_order": {"agree": 10, "disagree": 0}, "mean_difference": -0.158, "mean_absolute_difference_as_percent_of_the_mean_size": 14.5, "mean_absolute_difference_in_changes_between_members_as_percent_of_their_mean_size": 8.2}, "RPBE against r²SCAN+rVV10": {"on_each_member's_sign": {"agree": 5, "disagree": 0}, "on_each_pair's_order": {"agree": 10, "disagree": 0}, "mean_difference": -0.128, "mean_absolute_difference_as_percent_of_the_mean_size": 11.8, "mean_absolute_difference_in_changes_between_members_as_percent_of_their_mean_size": 4.0}, "ωB97M-V on a cluster against r²SCAN+rVV10": {"on_each_member's_sign": {"agree": 3, "disagree": 0}, "on_each_pair's_order": {"agree": 3, "disagree": 0}, "mean_difference": -0.0567, "mean_absolute_difference_as_percent_of_the_mean_size": 19.8, "mean_absolute_difference_in_changes_between_members_as_percent_of_their_mean_size": 23.0}}}, {"quantity": "the adsorption energy, in eV", "methods_and_checks": [{"for": ["CF₃", "NF₂"], "about": "Plane-wave PAW DFT on slabs in VASP 6.6.1, with no zero-point terms. A learned potential proposed the structures, r²SCAN+rVV10 converged them, and any other method is a single point on those. For five abstractions of H from silanes and germane by H or Br atoms in the gas, whose measured activation energies are 0.03 to 0.22 eV, r²SCAN+rVV10 and HSE06-D3(BJ) gave no barrier, and CCSD(T) on r²SCAN+rVV10's paths was 67% too low, so all missed our mark. These checks, and any counts of repeated searches, are from calculations in our DFT code, another code. The quickest 26 of 28 steps that were searched afresh in both codes had the same sort of outcome, though in one a search found only a part of the path. Their r²SCAN+rVV10 barriers and other energies differed by a mean 0.018 eV (under 2%), and by at most 0.05 eV but for two reaction energies (0.13 and 0.28 eV), whose searches probably found different products. The other 2 weren't compared. RPBE has no dispersion term, so can put a state that dispersion binds, as it does a large adsorbed molecule, far too high. The methods' agreement is therefore also counted without it. A value “on a cluster” is a hybrid's on the slab, corrected to the named method on a cluster that is cut from it, and so isn't independent of that hybrid's."}, {"for": ["I"], "about": "Plane-wave PAW DFT on slabs in VASP 6.6.1, with no zero-point terms. A learned potential proposed the structures, r²SCAN+rVV10 converged them, and any other method is a single point on those. For five abstractions of H from silanes and germane by H or Br atoms in the gas, whose measured activation energies are 0.03 to 0.22 eV, r²SCAN+rVV10 and HSE06-D3(BJ) gave no barrier, and CCSD(T) on r²SCAN+rVV10's paths was 67% too low, so all missed our mark. These checks, and any counts of repeated searches, are from calculations in our DFT code, another code. The quickest 26 of 28 steps that were searched afresh in both codes had the same sort of outcome, though in one a search found only a part of the path. Their r²SCAN+rVV10 barriers and other energies differed by a mean 0.018 eV (under 2%), and by at most 0.05 eV but for two reaction energies (0.13 and 0.28 eV), whose searches probably found different products. The other 2 weren't compared. RPBE has no dispersion term, so can put a state that dispersion binds, as it does a large adsorbed molecule, far too high. The methods' agreement is therefore also counted without it."}], "members": [{"member": "CF₃", "note": "Its own record lists a doubt.", "r²SCAN+rVV10": -0.13, "HSE06-D3(BJ)": -0.13, "rev-vdW-DF2": -0.14, "RPBE": 0.08, "ωB97M-V on a cluster": -0.11}, {"member": "I", "note": "Its own record lists a doubt. In its adsorbed state the radical is partly bonded to one of the atoms that end the surface.", "r²SCAN+rVV10": -0.67, "HSE06-D3(BJ)": -0.72, "rev-vdW-DF2": -0.81, "RPBE": -0.49}, {"member": "NF₂", "note": "Its own record lists a doubt.", "r²SCAN+rVV10": -0.12, "HSE06-D3(BJ)": -0.09, "rev-vdW-DF2": -0.1, "RPBE": 0.08, "ωB97M-V on a cluster": -0.1}], "agreement": {"margin": 0.03, "all methods but RPBE and ωB97M-V on a cluster": {"on_each_member's_sign": {"agree": 3, "disagree": 0}, "on_each_pair's_order": {"agree": 2, "disagree": 0, "too_close_to_tell": 1}}, "all methods": {"on_each_member's_sign": {"agree": 1, "disagree": 2}, "on_each_pair's_order": {"agree": 2, "disagree": 0, "too_close_to_tell": 1}}, "HSE06-D3(BJ) against r²SCAN+rVV10": {"on_each_member's_sign": {"agree": 3, "disagree": 0}, "on_each_pair's_order": {"agree": 2, "disagree": 0, "too_close_to_tell": 1}, "mean_difference": -0.00667, "mean_absolute_difference_as_percent_of_the_mean_size": 8.7, "mean_absolute_difference_in_changes_between_members_as_percent_of_their_mean_size": 14.5}, "rev-vdW-DF2 against r²SCAN+rVV10": {"on_each_member's_sign": {"agree": 3, "disagree": 0}, "on_each_pair's_order": {"agree": 2, "disagree": 0, "too_close_to_tell": 1}, "mean_difference": -0.0433, "mean_absolute_difference_as_percent_of_the_mean_size": 18.5, "mean_absolute_difference_in_changes_between_members_as_percent_of_their_mean_size": 29.1}, "RPBE against r²SCAN+rVV10": {"on_each_member's_sign": {"agree": 1, "disagree": 2}, "on_each_pair's_order": {"agree": 2, "disagree": 0, "too_close_to_tell": 1}, "mean_difference": 0.197, "mean_absolute_difference_as_percent_of_the_mean_size": 64.1, "mean_absolute_difference_in_changes_between_members_as_percent_of_their_mean_size": 5.5}, "ωB97M-V on a cluster against r²SCAN+rVV10": {"on_each_member's_sign": {"agree": 2, "disagree": 0}, "on_each_pair's_order": {"agree": 0, "disagree": 0, "too_close_to_tell": 1}, "mean_difference": 0.02, "mean_absolute_difference_as_percent_of_the_mean_size": 16.0, "mean_absolute_difference_in_changes_between_members_as_percent_of_their_mean_size": null}}}]}